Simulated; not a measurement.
{"material": "amorphous Mg₃₆Al₃₅Hf₂₉ oxide", "nominal_atomic_percent": {"Al": 14.2, "Hf": 11.76, "Mg": 14.6, "O": 59.43}, "how_its_cells_were_made": "The learned potential PET-MAD-S 1.6 cooled 6 melts of about 99 atoms (starting temperature 4000 to 4400 K) at 88 to 97 K/ps, with its pressure corrected to DFT's, to 45% of their starting temperature, and then to 300 K in a few ps. VASP, in r²SCAN+rVV10 without spin, then relaxed each glass's atoms and volume at 0 K. Springs kept the hot anions from pairing. So fast a quench leaves more disorder than a real glass has, and the composition may really crystallise or unmix.", "cells": 6, "density": {"method": "The volume that VASP's r²SCAN+rVV10 gave after the learned potential's quench.", "known_error": "It was 4% from the measured density (root mean square) in 45 oxide glasses and dense films.", "g_per_cm3": 5.46}, "thermal_conductivity": {"method": "Calculated by the harmonic theory of Allen and Feldman, in r²SCAN+rVV10 without spin, by our plane-wave PAW DFT code. That relaxed each cell's atoms again at its volume, to 0.003 eV/Å, and found its force constants by perturbation theory, at 500 eV and Γ. They were interpolated to 4×4×4 wavevectors, with the long-ranged forces of the Born charges. A mode's diffusivity sums its couplings to the others by the heat flux, and we gave that sum's delta function a Gaussian's standard deviation of 1.3 to 1.4 meV, which is four spacings of the lower half of the modes. The modes have Bose–Einstein statistics, and the structure is frozen at every temperature. Anharmonicity, the long free paths of sound waves, any electrons' heat and a film's interfaces are left out.", "known_error": "It usually reads low, and it failed its check on films. For about 55 bulk oxide glasses at room temperature, it gave a median 0.8 of the measured value, and 0.65 to 1.1 for eight in ten. About a quarter of those were measured as diffusivities, which we multiplied by our own heat capacities. For 19 oxide and nitride films the median was 0.8 too, but that range was 0.5 to 1.6, and it predicted the changes between one laboratory's films no better than assuming none. In–Zn and In–Ga–Zn oxides read 0.45 to 0.75, and no oxide of Hf or Zr could be checked. Other temperatures are nearly unchecked, and the cold values can be much lower still, as Si₃N₄'s was at 100 K.", "numerical_tests": "In tests on three to fourteen oxide cells each, other k-points, a higher cutoff or HSE06 moved the value at 300 K by under 2%. Twice the atoms moved Al₂O₃'s by 2%, and SiO₂'s by −1 ± 8%. VASP's force constants, with our own sum, agreed within 3% in two cells.", "cautions": ["Some of these results are doubtful; see the notes after them."], "at_300_k_w_per_m_k": 1.01, "its_standard_error_over_the_cells": 0.01, "by_cell_at_300_k_w_per_m_k": {"1": 1.03, "2": 1.04, "3": 1.03, "4": 0.979, "5": 0.981, "6": 1.01}, "thermal_diffusivity_at_300_k_mm2_per_s": 0.396, "by_temperature_w_per_m_k": {"100 K": 0.417, "150 K": 0.637, "200 K": 0.804, "250 K": 0.925, "300 K": 1.01, "400 K": 1.12, "500 K": 1.18, "600 K": 1.22}, "notes_on_the_results": {"cautions": ["In cell 3, the Bragg reflections are near or over our limit for a glass, so there may be some crystalline order."]}}, "minimum_thermal_conductivity": {"method": "Cahill and Pohl's formula, for comparison, with the speeds of sound from Voigt's averages of VASP's r²SCAN+rVV10 elastic constants. For those a learned potential proposed how the ions follow a strain.", "known_error": "For about 75 oxides and nitrides, the value at 300 K was a median 1.0 times the measured one, and 0.7 to 1.6 for eight in ten. Such cells' Young's moduli average about a fifth under the measured ones, so the speeds are probably a tenth low.", "longitudinal_and_transverse_speeds_km_per_s": [5.95, 3.22], "at_300_k_w_per_m_k": 1.1, "at_high_temperature_w_per_m_k": 1.4}, "thermodynamics": {"method": "Our harmonic sums over the same r²SCAN+rVV10 modes of our DFT code, at constant volume.", "known_error": "They weren't checked against measurements. They leave out anharmonicity, expansion, the glass transition and the configurational entropy.", "heat_capacity_j_per_g_k": {"100 K": 0.163, "150 K": 0.266, "200 K": 0.351, "250 K": 0.418, "300 K": 0.468, "400 K": 0.533, "500 K": 0.572, "600 K": 0.595}, "vibrational_entropy_at_300_k_j_per_k_and_mole_of_atoms": 16.7, "zero_point_energy_mev_per_atom": 77.4}, "vibrations": {"method": "Our sums over the same harmonic r²SCAN+rVV10 modes and Allen–Feldman diffusivities of our DFT code, with the cells pooled. A participation ratio is 1 where all atoms share a mode's energy equally.", "known_error": "They weren't checked against measurements. In four cells of various glasses, VASP's wavenumbers agreed within about 5 cm⁻¹ (root mean square). So small a cell describes the lowest band poorly, and overstates a localised mode's participation ratio.", "columns": ["per cent of the modes", "their mean diffusivity in mm²/s", "per cent of the conductivity at 300 K", "their mean participation ratio at Γ", "per cent of the infrared intensity at Γ, by the Born charges of every cell"], "by_wavenumber_per_cm": {"0 to 50": [0.8, 1.336, 3.7, 0.17, 0.1], "50 to 100": [4.9, 0.529, 9.2, 0.16, 0.8], "100 to 150": [6.9, 0.412, 9.8, 0.23, 1.5], "150 to 200": [7.2, 0.422, 10.2, 0.36, 3.0], "200 to 250": [7.7, 0.446, 11.0, 0.44, 4.4], "250 to 300": [7.9, 0.444, 10.8, 0.44, 5.8], "300 to 350": [7.7, 0.433, 9.7, 0.44, 6.7], "350 to 400": [7.5, 0.396, 8.1, 0.44, 8.2], "400 to 450": [7.5, 0.368, 7.0, 0.42, 9.8], "450 to 500": [7.2, 0.347, 5.9, 0.4, 10.4], "500 to 550": [6.4, 0.308, 4.3, 0.38, 10.0], "550 to 600": [5.6, 0.271, 3.0, 0.32, 8.5], "600 to 650": [4.8, 0.26, 2.2, 0.27, 7.5], "650 to 700": [4.5, 0.244, 1.7, 0.26, 6.3], "700 to 750": [4.1, 0.228, 1.3, 0.22, 6.3], "750 to 800": [3.5, 0.237, 1.0, 0.19, 3.5], "800 to 850": [2.9, 0.211, 0.7, 0.15, 3.3], "850 to 900": [1.8, 0.177, 0.3, 0.1, 2.7], "900 to 950": [0.9, 0.12, 0.1, 0.04, 1.2], "950 to 1000": [0.2, 0.099, 0.0, 0.02, 0.5]}}, "dielectric_response": {"method": "Perturbation theory in r²SCAN+rVV10 by our DFT code, on a shifted 2×2×2 mesh, with the ions' part from the harmonic modes at Γ. One soft mode can dominate that part in a cell, so these are medians over every cell.", "known_error": "These weren't themselves checked against measurements. In 356 oxide cells both constants were a median 2% above those of a method in VASP, whose static constant erred by about 25% against measured oxides. That one was 1.6 to 1.8 times too high for five of nine films with much La or Zr, and only 0.4 to 0.6 of the four highest measured constants, those of Nb₂O₅, SrTa₂O₆, LaLuO₃ and a bismuth borate.", "electronic_dielectric_constant": 3.35, "static_dielectric_constant": 13.1, "mean_born_charges_e": {"Al": 2.8, "Hf": 4.59, "Mg": 2.06, "O": -2.09}}, "run_times": ["r²SCAN+rVV10 relaxation, perturbation theory with a field and Allen–Feldman sums in our DFT code, 6 runs (96 to 101 atoms): 428 to 642 s each on 16 vCPUs (AMD EPYC)."]}